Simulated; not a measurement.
{"formula": "Hf2(PO4)2(SO4)", "space_group": "Cc", "property": "Pockels effect", "method": {"name": "r²SCAN perturbation theory for χ⁽²⁾, the Raman tensors, the Born charges and the vibrations at Γ, in a clamped cell at 0 K and at low optical frequency", "program": "The DFT code, with our own scripts for combining those by Veithen, Gonze and Ghosez's formula", "known_error": "In our tests on ten bulk crystals with gaps over 1.5 eV in r²SCAN, a main entry was typically 16% from the measured one and 0.6 to 1.3 times it, but three or four times off against films of AlN and GaN, and other entries were rougher."}, "notes": ["r is in Voigt's notation, with x along a, y along b and z normal to both. Symmetry gives the entries that aren't listed, and all change sign in the inverted crystal.", "Each largest value is over all polarisations of the light and directions of the field. The field's sense, which isn't given, is the one that makes r positive, and its parts' signs follow that.", "A field E changes the refractive index n by −n³rE/2.", "The electrons' and the ions' parts are given for the six largest entries only.", "The values leave out spin–orbit coupling.", "The remaining notes are on the crystal's structure and ground state.", "The gap in r²SCAN is typically 20 to 30% too narrow, by our tests."], "structure": {"cell": {"a": 15.363, "b": 8.843, "c": 9.178, "beta": 124.27}, "sites": [["Hf", "4a", 0, 0.2397, 0], ["Hf", "4a", 0.2163, 0.2516, 0.6455], ["P", "4a", 0.1081, 0.0335, 0.8229], ["P", "4a", 0.2479, 0.3921, 0.3245], ["S", "4a", 0.4642, 0.1054, 0.8215], ["O", "4a", 0.0383, 0.1346, 0.8528], ["O", "4a", 0.0341, 0.0641, 0.1603], ["O", "4a", 0.0578, 0.3263, 0.4772], ["O", "4a", 0.1481, 0.3238, 0.1642], ["O", "4a", 0.1771, 0.0674, 0.483], ["O", "4a", 0.1761, 0.1324, 0.7888], ["O", "4a", 0.2485, 0.3671, 0.49], ["O", "4a", 0.2497, 0.4378, 0.7953], ["O", "4a", 0.3451, 0.3168, 0.3492], ["O", "4a", 0.3718, 0.1765, 0.804], ["O", "4a", 0.4614, 0.0576, 0.3474], ["O", "4a", 0.4623, 0.1299, 0.6622]], "relaxed_in": "r²SCAN", "starting_structure": "a calculated one from the Materials Project"}, "values": {"largest_r_pm_per_V": 1.06, "largest_n3r_pm_per_V": 4.69, "largest_n3r_over_the_permittivity_along_the_field_pm_per_V": 0.62, "of_the_largest_r": {"light_polarised": "at θ = 70° from z and φ = 0° from x", "field": "at θ = 72° from z and φ = 0° from x", "electrons_part_pm_per_V": 0.27, "ions_part_pm_per_V": 0.78, "clamped_permittivity_along_the_field": 7.61, "vibrations_that_give_most": [{"frequency_cm-1": 297, "part_pm_per_V": 0.45, "kinetic_energy": "78% on O and 13% on Hf"}, {"frequency_cm-1": 1090, "part_pm_per_V": -0.38, "kinetic_energy": "69% on O and 22% on S"}, {"frequency_cm-1": 1027, "part_pm_per_V": 0.27, "kinetic_energy": "62% on O and 38% on P"}]}, "r_pm_per_V": {"r11": 0.91, "r62": 0.36, "r23": -0.35, "r51": 0.31, "r53": 0.23, "r13": 0.2, "r42": -0.15, "r33": 0.06, "r31": 0.03, "r21": 0.0}, "electrons_parts_pm_per_V": {"r11": 0.13, "r62": 0.05, "r23": -0.23, "r51": 0.22, "r53": -0.1, "r13": 0.21}, "ions_parts_pm_per_V": {"r11": 0.78, "r62": 0.32, "r23": -0.12, "r51": 0.09, "r53": 0.33, "r13": -0.01}, "refractive_indices_for_light_polarised": {"at θ = 10° from z and φ = 0° from x": 1.625, "along b": 1.648, "at θ = 80° from z and φ = 180° from x": 1.649}}, "ground_state": {"method": "r²SCAN", "program": "dft", "energy_above_hull_meV_per_atom": 0, "magnetic_order": "none"}, "notes_on_the_results": {"notes": ["The electrons' response keeps r²SCAN's own gap, which is about 5.7 eV on its k-mesh, though a mesh can miss the band edges. The cell is clamped, as above its acoustic resonances, so the part that a piezoelectric strain adds is left out.", "The product n³r is largest for about the same light and field as r.", "The ratio of n³r to the clamped permittivity along the field is largest for about the same light and field as r."]}, "run_times": {"this_property": ["r²SCAN DFPT Raman tensors and χ⁽²⁾ with their ground state (34 atoms, 2×2×2 k-mesh, further k-points of its own for the field's response): 2.4 min on 16 vCPUs (Intel Xeon).", "r²SCAN DFPT Γ-point phonons, permittivity and Born charges with their ground state (34 atoms, 3×3×3 k-mesh, further k-points of its own for the field's response): 3.8 min on 16 vCPUs (Intel Xeon).", "Together these used 98 vCPU-minutes."]}}